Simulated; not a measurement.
{"formula": "La3MgAlS7", "space_group": "P6_3", "property": "point defect", "of": {"defect": "V on Mg's site"}, "method": {"name": "r²SCAN supercell at one k-point, searched from several starting structures in PBEsol, corrected for its size, and set against HSE06's band edges", "program": "VASP 6.6.1, with our DFT code for the band edges and the permittivity, and pydefect 0.10.1 for the correction", "known_error": "Twenty-nine levels of Ti to Cu, nearly all in tetrahedral semiconductors, were 0.2 eV from measured ones on average, but both in gaps of over 3.5 eV were 0.8 too high; formation energies were 0.5 eV off for Schottky and Frenkel pairs, nearly all in halides, and a like calculation of neutral oxygen vacancies was 0.8 eV off."}, "notes": ["Charges from +3 to −3 were calculated, in a supercell of 48 atoms whose images lie 10.3 Å apart. There, at one mean-value k-point, away from Γ, VASP relaxed 37 defect structures with PBEsol, and then, with r²SCAN, the best at each charge that the defect held. A relaxation stops, often at its first step in the second functional, once it is predicted to gain under 4 meV more in the first or 8 meV in the second, and that gain is counted. One that runs out of steps may have up to 50 meV left. The size correction (after Kumagai and Oba) uses a static permittivity of 15.4 to 20.0 by axis.", "The remaining notes are on the crystal's structure and ground state.", "The gap in r²SCAN is typically 20 to 30% too narrow, by our tests."], "caution": "Some of these results are doubtful; see the notes after them.", "values": {"host_band_gap_eV": 3.37, "stable_charges": [2, 1, 0], "further_charges_may_be_stable": true, "transition_levels": [{"charges": "+2/+1", "above_valence_band_eV": 0.47, "below_conduction_band_eV": 2.9}, {"charges": "+1/0", "above_valence_band_eV": 1.34, "below_conduction_band_eV": 2.03}], "formation_energy_with_fermi_level_at_valence_band_top_eV": {"+3": -1.7, "+2": -1.7, "+1": -1.23, "0": 0.11, "-1": 3.73}, "formation_energy_with_fermi_level_in_mid_gap_eV": 0.11, "growth_for_these_energies": {"favours_the_defect": "most", "chemical_potentials_from_elements_at_0_K_eV": {"V": -2.42, "Mg": -2.89}, "in_equilibrium_with": ["solid La₃AlVS₇ from the Materials Project"]}, "unpaired_electrons": {"+2": 1, "+1": 2, "0": 3}, "capture_of_a_carrier": {"charge_before": 1, "captures": "electron", "zero_phonon_line_eV": 2.03, "relaxation_energy_eV": 0.41, "mean_phonon_energy_meV": 32, "huang_rhys_factor": 12.7, "classical_barrier_to_nonradiative_capture_eV": 1.61, "emission_peak_if_radiative_eV": 1.62, "emission_width_at_300_K_eV": 0.36}}, "structure": {"cell": {"a": 10.251, "c": 6.116}, "sites": [["La", "6c", 0.1396, 0.376, 0], ["Mg", "2a", 0, 0, 0.2909], ["Al", "2b", "1/3", "2/3", 0.4201], ["S", "2b", "1/3", "2/3", 0.7834], ["S", "6c", 0.0886, 0.234, 0.5473], ["S", "6c", 0.1031, 0.5833, 0.2743]], "relaxed_in": "r²SCAN", "starting_structure": "a calculated one from the Materials Project"}, "ground_state": {"method": "r²SCAN", "program": "our DFT code", "energy_above_hull_meV_per_atom": 0, "magnetic_order": "none"}, "notes_on_the_results": {"notes": ["Aligned by the mean electrostatic potential, HSE06's valence-band top lies 0.37 eV below r²SCAN's, and its conduction-band bottom 0.20 eV above r²SCAN's, whose gap is 2.80 eV with the supercell's settings. Unless it is said below, a deep level stays put while those edges move, so its depth changes by that edge's shift.", "No negative state was found to be stable in the gap (though the crossing (0/−1) lies only 0.24 eV inside the conduction band).", "At a charge of +2, with one unpaired electron and 86% of the atoms' spin on one V, it has 6 S at 2.37 to 2.51 Å and 2 Mg at 3.08 to 3.14 Å, where Mg had 6 S at 2.57 to 2.62 Å and 2 Mg at 3.06 Å. At a charge of +1, with two unpaired electrons and 94% of the atoms' spin on one V, it has 6 S at 2.46 to 2.52 Å and 2 Mg at 3.04 to 3.10 Å, where Mg had 6 S at 2.57 to 2.62 Å and 2 Mg at 3.06 Å. At a charge of 0, with three unpaired electrons and 95% of the atoms' spin on one V, it has 6 S at 2.56 Å and 2 Mg at 3.01 to 3.08 Å, where Mg had 6 S at 2.57 to 2.62 Å and 2 Mg at 3.06 Å.", "At a charge of +1 the defect can capture an electron from the conduction-band bottom, which frees 2.03 eV. The atoms then move, by 1.8 amu^½ Å in mass-weighted distance, and give 0.41 eV to phonons, so the emission peaks at 1.62 eV. Of that relaxation, 0.19 eV is the correction for the cell's size, mostly for the ions' polarisation beyond it. The motion and its forces are only those within the cell. By the forces that set off that motion, the phonons' mean energy is 32 meV, and so the Huang–Rhys factor is 13. That makes the band 0.27 eV wide at half its height in the cold, and 0.36 eV at 300 K. The two states' parabolas cross 1.6 eV up, which is the classical barrier to capture without light. Any error in HSE06's gap passes into these energies. Stiff modes rule the phonons' mean energy, so the Huang–Rhys factor is a lower bound. This isn't the light of a transition within V's own d or f shells, which wasn't calculated. In our tests in GaN, this method's emission peaks were 0.15 to 0.9 eV too low.", "Where V has a partly filled d or f shell, its levels are less sure, since r²SCAN misplaces such a shell. At a charge of −3 a state with two unpaired electrons lay lowest in PBEsol, but had some of its charge in a band. So the one that was kept, with no unpaired electrons, may be an excited state, and that charge more stable than it seems. Much of the conduction-band bottom lies on La, whose 4f levels r²SCAN misplaces, so the defect's levels are less sure than usual.", "With the Fermi level at the valence-band top, the formation energy is 11.56 eV at a charge of −3. By these runs that charge is never stable, and in a larger cell the defect may not keep it.", "With the Fermi level less than 1.23 eV above the valence-band top its energy is below zero, so it would form until it had pushed the Fermi level back.", "At a charge of −1, where it isn't stable, the last carriers may be the band's own, which only so small a cell holds near the defect. Only the nearest neighbours are listed, so longer bonds may be left out. HSE06 often makes so wide a gap too narrow, by a few tenths of an eV or, in the widest, by over 2 eV, so levels may lie further from one edge or both than is given, and one just inside the true gap may be missed. The edges' error also passes into the formation energies of charged states, and of those with a shallow or localised carrier."]}, "run_times": {"this_property": ["Our DFT code, r²SCAN single point (24 atoms, 36 k-points): 25 s on 4 vCPUs (Intel Xeon).", "Our DFT code, HSE06 single point with band energies (24 atoms, 36 k-points, bands at 1 k-point): 2.5 min on 32 vCPUs (Intel Xeon).", "Our DFT code, r²SCAN single point with band energies (24 atoms, 45 k-points, bands at 4 k-points): 27 s on 4 vCPUs (Intel Xeon).", "Our DFT code, r²SCAN DFPT Γ-point phonons, permittivity and Born charges with their ground state (24 atoms, 36 k-points, further k-points of its own for the field's response): 2.2 min on 16 vCPUs (AMD EPYC).", "pydefect, finite-size charge corrections, 41 runs: 2 to 3 s each on 4 vCPUs, summing to 87 s.", "Its runs, timed or not, include those on the perfect crystal, and any on an element, but not those behind its hull of competing phases."]}}